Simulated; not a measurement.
{"property": "binding energies and charge levels of a defect pair", "host": "zinc-blende GaAs", "formula": "GaAs", "space_group": "F-43m", "defect": "Cu on a site of Ga next to N on a site of As", "symbol": "Cu_Ga–N_As", "method": "The defects' values and the gaps are calculated by DFT, and not measured. The main ones are the hybrid HSE06's, with r²SCAN's beside them where those were obtained. The program is the DFT code (and for some runs version 0.2.0), a plane-wave PAW code, at 420 eV, with one mean-value k-point in each supercell. In every functional the cell is held at r²SCAN's lattice, and the host's sites and the distances between them are r²SCAN's. At each charge r²SCAN relaxed many starts in the small cell (sites, bonds made or broken, spins and random moves), and the best of those in the main cell. HSE06 then relaxed the best few at the charges that might be stable, with further starts where a carrier might settle on one atom. In the main cell the lowest states' energies add r²SCAN's change from that k-point to a 2×2×2 mesh. Charged cells have Kumagai and Oba's correction (Phys. Rev. B 89, 195205), by our own code, with the static permittivity. Band edges are the perfect crystal's in the same functional, a hybrid's from a coarse mesh plus r²SCAN's change to a fine one, and they aren't shifted to the measured gap. As a check of the size, r²SCAN's lowest structures were relaxed again in the large cell. There is no spin–orbit coupling, dispersion term or vibrational energy. Each run's spin is collinear and fixed. Open shells with no net spin were tried only on dangling bonds in a covalent crystal, or where some moments had turned over by themselves. Holes on separate anions were mostly tried only with parallel spins, so their net spin is undecided.", "known_error": "Against 60 measured levels of pairs, most of them in Si and none a deep one in an oxide, this method's HSE06 missed by 0.09 eV on average and by at most 0.42, so close levels or spins may be in the wrong order, and 14 of the 60 came out metastable or at or beyond a band's edge. Against 18 measured binding energies HSE06 missed by 0.21 eV on average and by at most 0.74, nearly always binding too strongly. Other functionals' values weren't checked against measurements. Levels in wide-gap oxides and nitrides are probably less sure, since they move with the share of exact exchange. The large cell moved about 95% of r²SCAN's levels and bindings by 0.09 eV or less, though it tends to move a layered host's further. Searching 61 defects again, with three times the random moves, found a lower state in HSE06 for 5 of them, by 0.2 to 0.5 eV, and at 7 of 183 stable charges.", "definitions": "The two parts are nearest neighbours of their kinds of site, and an interstitial lies beside its partner or on an atom beside it. A binding energy is the separate parts' energy less the pair's, so it's positive where they attract. At a fixed charge the parts share it in the cheapest way that their counted states allow, which may leave a hole (h⁺) or an electron (e⁻) to the crystal. At a given Fermi level each has its own stable charge, and electrons come and go at that level. A neutral defect is the lowest of its neutral state and its charged ones with their carriers given to the crystal, at the band's edge or self-trapped. Each charge has the lowest sites, shape and spin that were found for it, so a level may join states on unlike sites. Levels are thermodynamic. Stable charges, structures and unlabelled values are HSE06's. A level at or just beyond an edge is of a localised state, and may lie inside the real gap, above all where HSE06's is too narrow. Another functional's values are for the same charges, from its own valence band, and may lie outside its own gap. They're left out where no such state was obtained in it, or its lowest isn't counted. A state isn't counted if a carrier has over 30% of its weight spread on the far half of the atoms, so shallow, hydrogen-like levels are missing, and such a donor or acceptor shows as charged across the gap. Nor is one in which the host breaks down at an extreme charge, by joining its anions with more holes than the parts bring or by further atoms leaving their sites, though most that have a milder charge's shape do count, as do most pairs with v_O at +2. Such states weren't searched in full. A state's energy is its cell's less the perfect cell's, with its electrons exchanged at the valence band's top and no reservoir for its atoms. Its nearest atoms are in Å from its middle. An atom's moment is the spin in its share of the cell, which can be a neighbour's dangling bond's. A small v is a vacancy.", "notes_with_values_in_HSE06_unless_they_name_another_method": ["Some of these results are doubtful; see the notes after them."], "band_gap_eV": {"HSE06": 1.35, "r2SCAN": 0.96}, "binding_energies": {"at_fixed_charge": [{"reaction": "Cu_Ga(0) + N_As(0) → Cu_Ga–N_As(0)", "binding_eV": {"HSE06": 0.17}}, {"reaction": "Cu_Ga(-1) + N_As(0) → Cu_Ga–N_As(-1)", "binding_eV": {"HSE06": 0.24, "r2SCAN": 0.17, "r2SCAN_in_the_large_cell": 0.17}}, {"reaction": "Cu_Ga(-2) + N_As(0) → Cu_Ga–N_As(-2)", "binding_eV": {"HSE06": 0.27, "r2SCAN": 0.2, "r2SCAN_in_the_large_cell": 0.2}}], "by_fermi_level_in_HSE06": [{"fermi_level": "the valence band's top", "reaction": "Cu_Ga(0) + N_As(0) → Cu_Ga–N_As(0)", "binding_eV": {"HSE06": 0.17}}, {"fermi_level": "mid-gap", "reaction": "Cu_Ga(-2) + N_As(0) → Cu_Ga–N_As(-2)", "binding_eV": {"HSE06": 0.27}}, {"fermi_level": "the conduction band's bottom", "reaction": "Cu_Ga(-2) + N_As(0) → Cu_Ga–N_As(-2)", "binding_eV": {"HSE06": 0.27}}], "between_neutral_defects_in_HSE06": {"binding_eV": {"HSE06": 0.17}, "with_their_carriers_in_the_crystal": []}, "further_apart_in_r2SCAN": {"charge": -2, "about": "Some pairings beyond nearest neighbours, on the nearest pair's kinds of site, each relaxed once at its spin, with no search. A negative energy means that it's bound more strongly.", "pairings": [{"sites_apart_Å": 4.7, "energy_above_the_nearest_pair_eV": {"r2SCAN": 0.24}}]}}, "stable_charges_in_HSE06": [0, -1, -2], "charge_transition_levels": [{"transition": "(0/-1)", "above_valence_band_eV": {"HSE06": 0.12}, "below_conduction_band_in_HSE06_eV": 1.23}, {"transition": "(-1/-2)", "above_valence_band_eV": {"HSE06": 0.46, "r2SCAN": 0.39, "r2SCAN_in_the_large_cell": 0.39}, "below_conduction_band_in_HSE06_eV": 0.89}], "parts_alone": {"Cu_Ga": {"stable_charges_in_HSE06": [0, -1, -2], "charge_transition_levels": [{"transition": "(0/-1)", "above_valence_band_eV": {"HSE06": 0.18, "r2SCAN": 0.16, "r2SCAN_in_the_large_cell": 0.14}, "below_conduction_band_in_HSE06_eV": 1.17}, {"transition": "(-1/-2)", "above_valence_band_eV": {"HSE06": 0.49, "r2SCAN": 0.42, "r2SCAN_in_the_large_cell": 0.42}, "below_conduction_band_in_HSE06_eV": 0.86}]}, "N_As": {"stable_charges_in_HSE06": [0], "charge_transition_levels": []}}, "states": [{"method": "HSE06, with r²SCAN's change to the finer mesh in its energy", "charge": 0, "stable_for_fermi_levels_eV": [0.0, 0.12], "net_spin_μB": 2, "structure": "One Cu lies 0.54 Å from a 4-fold site of Ga, with 1 N at 2.08 Å and 3 As at 2.50 Å. One N lies on a 4-fold site of As, with 3 Ga at 1.99 Å and 1 Cu at 2.08 Å. Those two atoms are 2.08 Å apart. Its largest moments, in μB, are 0.29 on Cu, 0.25 on As, 0.25 on As and 0.24 on As.", "energy_eV": {"HSE06": 1636.347}, "of_which_Kumagai_Oba_correction_eV": 0, "nearest_atoms": ["Cu 0.60 -0.60 0.60", "N -0.60 0.60 -0.60", "Ga -1.71 -0.63 -1.71", "Ga 0.63 1.71 -1.71", "Ga -1.71 1.71 0.63", "As -0.39 -2.22 2.22", "As 2.22 -2.22 -0.39", "As 2.22 0.40 2.22"], "next_state_found": {"method": "HSE06", "higher_by_eV": {"HSE06": 0.12}, "net_spin_μB": 0, "structure": "One Cu lies 0.52 Å from a 4-fold site of Ga, with 1 N at 2.11 Å and 3 As at 2.48 Å. One N lies on a 4-fold site of As, with 3 Ga at 1.98 to 1.99 Å and 1 Cu at 2.11 Å. Those two atoms are 2.11 Å apart."}}, {"method": "HSE06, with r²SCAN's change to the finer mesh in its energy", "charge": -1, "stable_for_fermi_levels_eV": [0.12, 0.46], "net_spin_μB": 1, "structure": "One Cu lies 0.50 Å from a 4-fold site of Ga, with 1 N at 2.12 Å and 3 As at 2.47 to 2.49 Å. One N lies on a 4-fold site of As, with 3 Ga at 1.98 to 1.99 Å and 1 Cu at 2.12 Å. Those two atoms are 2.12 Å apart. Its largest moments, in μB, are 0.24 on Cu, 0.23 on As and 0.12 on As.", "energy_eV": {"HSE06": 1636.463}, "of_which_Kumagai_Oba_correction_eV": 0.139, "nearest_atoms": ["Cu 0.61 -0.60 0.63", "N -0.61 0.60 -0.63", "Ga -1.71 1.69 0.61", "Ga 0.62 1.69 -1.73", "Ga -1.71 -0.64 -1.73", "As 2.20 0.41 2.23", "As -0.43 -2.17 2.23", "As 2.21 -2.18 -0.45"]}, {"method": "HSE06, with r²SCAN's change to the finer mesh in its energy", "charge": -2, "stable_for_fermi_levels_eV": [0.46, 1.35], "net_spin_μB": 0, "structure": "One Cu lies 0.54 Å from a 4-fold site of Ga, with 1 N at 2.12 Å and 3 As at 2.47 to 2.48 Å. One N lies on a 4-fold site of As, with 3 Ga at 1.97 Å and 1 Cu at 2.12 Å. Those two atoms are 2.12 Å apart.", "energy_eV": {"HSE06": 1636.923}, "of_which_Kumagai_Oba_correction_eV": 0.439, "nearest_atoms": ["Cu -0.61 -0.61 -0.61", "N 0.61 0.61 0.61", "Ga -0.66 1.68 1.68", "Ga 1.68 1.68 -0.66", "Ga 1.68 -0.66 1.68", "As -2.21 0.40 -2.21", "As 0.41 -2.21 -2.21", "As -2.21 -2.21 0.40"]}], "search": {"charges_tried": [-4, -3, -2, -1, 0, 1, 2], "r2SCAN_relaxations_in_the_small_cell": 257, "r2SCAN_relaxations_in_the_main_cell": 9, "HSE06_relaxations": 4}, "host_crystal": {"lattice": "relaxed in r²SCAN", "primitive_cell_Å": ["2.8335 -2.8335 0.0000", "-2.8335 0.0000 -2.8333", "2.8335 2.8335 0.0000"], "atoms_Å": ["Ga 0.0000 0.0000 0.0000", "As 1.4167 -1.4167 -1.4167"], "static_permittivity_in_r2SCAN_xx_yy_zz": [13.6, 13.6, 13.6], "supercells": {"small": {"atoms": 64, "nearest_image_Å": 11.3}, "main": {"atoms": 216, "nearest_image_Å": 17.0, "matrix": [[3, 6, 3], [3, 0, 3], [3, 0, -3]], "k_point": [0.23, -0.23, -0.25]}, "large": {"atoms": 440, "nearest_image_Å": 23.7}}}, "notes_on_the_results": {"notes_with_values_in_HSE06_unless_they_name_another_method": ["Cu_Ga–N_As(0) has another spin within 0.1 eV, so its spin is undecided."]}, "run_times": ["search of many r²SCAN relaxations, four at a time, in the small cell, 10 runs (64 atoms): 976 to 2,152 s each on 16 vCPUs (AMD EPYC).", "r²SCAN relaxation, in the main cell: 72 s on 32 vCPUs (AMD EPYC).", "r²SCAN relaxation, in the main cell, 10 runs: 7 to 13 s each on one H100.", "HSE06 band edges, in the primitive cell (2 atoms): 15 s on 32 vCPUs (AMD EPYC).", "r²SCAN band edges, in the primitive cell, 2 runs (2 atoms): 6 to 25 s each on 32 vCPUs (AMD EPYC).", "HSE06 relaxation, in the main cell, 5 runs: 16 to 58 s each on one H100.", "r²SCAN single point, in the main cell on 2×2×2 k-points: 273 s on 32 vCPUs (AMD EPYC).", "r²SCAN single point, in the main cell on 2×2×2 k-points, 9 runs: 11 to 24 s each on one H100.", "r²SCAN single point, in the main cell, 4 runs: 6 to 9 s each on one H100.", "r²SCAN relaxation, in the large cell, 4 runs: 14 to 37 s each on one H100."]}